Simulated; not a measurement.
{"film": "amorphous InGaZnO₄ of low density (5.24 g/cm³)", "defect": "one added H", "method": "Plane-wave PAW DFT in VASP 6.6.1, with the potentials In_d, Ga_d_GW, Zn, O and H, at 450 eV, in a periodic amorphous cell of about 72 metal atoms, made self-consistent at the one k-point (¼, ¼, ¼). Each run begins with a rough one in PBEsol, which in a charged cell gives a BRMIX warning, as it starts from neutral atoms. Every run is a single point at a structure that r²SCAN relaxed in our DFT code, in a cell that a learned potential had quenched. A defect's structure is a minimum from a search about one site. It needn't be the lowest there, nor its charge the stable one. The cell has one defect for about 100 O, and a uniform background cancels any charge. Its O are matched to the perfect film's by the least movement, which also names any vacant site, and a distance from the defect is from the nearest of that site and its H. r²SCAN and LAK are meta-GGAs, and HSE06 is a screened hybrid. A quadrupole coupling, as NMR sees it, is C_Q = eQV_zz/h, where V_zz is the largest principal value in size of the electric field gradient at the nucleus, with the atoms at rest and no spin. η is that tensor's asymmetry, from 0 to 1, and near 1 the sign of C_Q means little. Q is 2.85783 for ²H, −25.58 for ¹⁷O, 772 for ¹¹⁵In, 107 for ⁷¹Ga and 122 for ⁶⁷Zn, in mb (Pyykkö, Mol. Phys. 116, 1328, 2018), the last good to 8%. The cores are frozen, so their polarisation is left out. The atoms described are any H, any hydroxyl's O, the nearest metal to any H on metal and, where electrons are trapped, the nearby metal or pair of metals whose spheres gain most s electrons in r²SCAN. Beside an H, those must also match the metals that hold the electrons in our DFT code. If that leaves no O or no metal, the most changed one is added, which is that within 4 Å whose 1s level the defect moves most, up or down. In, Ga and Zn count as bonded to O within 2.65, 2.35 and 2.5 Å, and to H within 2.45, 2.2 and 2.25, and H to O within 1.3.", "film's_making": "The film is modelled by 8 cubic, periodic and stoichiometric cells of 168 atoms, with no surface and no hydrogen of their own. A learned potential cooled each from a melt, at 10 K/ps from 1,900 to 700 K, in a swollen box that it then released, which left it less dense, with wider voids. r²SCAN relaxed the cells to zero pressure, though a cube keeps a shear stress of about 1 GPa, and aged them: it put a vacancy (neutral, and +2) or a proton at each O, or a hydride beside each metal atom, relaxed, undid that and relaxed again, and kept any form that was over 0.04 eV lower with no O–O or metal–metal bond. A wider search can still find lower ones. A sputtered or ALD film isn't made so, and its structure may differ.", "known_errors": "Against PySCF's r²SCAN with all electrons in 11 small molecules, the gradients at In, Ga and Zn were on average 10 to 12% too small with the usual potentials, and 2 to 4% with semicore ones, which free the next s and p shells. With either they were about 4% too small at O, and 3% too large at H. In four cells of amorphous InGaZnO₄, semicore potentials raised In's by 10%, Ga's by 9% and Zn's by 4%. No value here is corrected for that. In five defects' cells with the usual potentials, a cutoff of 600 eV or four k-points moved an element's in r²SCAN by under 1% on average. No larger cell was tried, and no second code has repeated a film.", "lab_check": "Against seven measured couplings of Zn, Ga and O in crystalline oxides and hydroxides, r²SCAN's median miss was 20%, which misses our bar of 15%, LAK's 20% and HSE06's 18%. r²SCAN's were 20 to 26% too small at three Ga, 43% at the one Zn, and up to 17% too large at three O. With semicore potentials, which we tried afterwards, its median miss was 18%. We found none at In or H, or in a film.", "series": "Quadrupole couplings: added H atoms in amorphous InGaZnO₄ of low density (5.24 g/cm³)", "cell": {"name": "cell 3, site 144", "atoms_with_no_defect": "In24 Ga24 Zn24 O96", "side_Å": 13.47, "film's_density_g/cm³": 5.24}, "charge": "−1", "hydrogen_is": "H on metal", "atoms_within_4_Å_of_the_defect_or_described_below,_by_their_numbers_in_this_cell,_xyz_in_Å": "H 168: 0.00 0.00 0.00; In 19: 0.81 1.39 0.66; O 103: 2.10 1.58 -1.07; O 106: 1.30 -2.11 1.58; O 144: -0.95 2.53 1.26; O 148: 0.91 0.61 2.85; O 76: 0.57 -0.92 -2.90; Ga 27: 1.60 0.60 -2.62; O 88: -2.88 -0.50 -1.69; Ga 33: 0.15 -2.61 -2.30; Zn 54: -2.53 2.64 0.17; Ga 36: 1.62 -1.27 3.08; O 112: 0.97 -3.49 -0.95; O 125: -1.34 1.11 -3.46; O 163: 1.56 3.40 1.04; Zn 66: -3.87 -0.67 -0.05; Ga 28: 2.03 -3.35 0.54", "about_this_form": ["This form came from a search for H on metal, which usually isn't the lowest at this charge: in r²SCAN a hydroxyl beside a metal–metal bond is often lower."], "nuclei": [{"nucleus": "²H of atom 168", "is": "an H on metal", "neighbours_(and_how_many_O_each_metal_has)": "In at 1.73 Å (4 O); nearest O at 2.83 and 2.94 Å", "C_Q_MHz": {"r²SCAN": 0.058, "LAK": 0.061, "HSE06": 0.058}, "η": {"r²SCAN": 0.07, "LAK": 0.08, "HSE06": 0.07}}, {"nucleus": "¹⁷O of atom 144", "is": "the most changed O within 4 Å", "neighbours_(and_how_many_O_each_metal_has)": "Zn at 1.92 Å (3 O), Zn at 2.07 Å (5 O), In at 2.15 Å (5 O), In at 2.18 Å (4 O)", "from_the_defect_Å": 2.98, "in_the_perfect_film": "Zn at 1.96 Å (3 O), In at 2.12 Å (4 O), In at 2.18 Å (5 O), Zn at 2.22 Å (5 O)", "moved_from_there_Å": 0.18, "in_the_perfect_film_in_r²SCAN": {"C_Q_MHz": 2.78, "η": 0.86}, "C_Q_MHz": {"r²SCAN": -3.6, "LAK": -3.47, "HSE06": -3.73}, "η": {"r²SCAN": 0.1, "LAK": 0.13, "HSE06": 0.07}}, {"nucleus": "¹¹⁵In of atom 19", "is": "the nearest metal to an H on metal", "neighbours": "O at 2.16, 2.18, 2.19 and 2.33 Å; H at 1.73 Å; nearest metal In at 3.16 Å", "from_the_defect_Å": 1.73, "in_the_perfect_film": "O at 1.99, 2.11, 2.12 and 2.14 Å; nearest metal In at 3.11 Å", "moved_from_there_Å": 0.36, "in_the_perfect_film_in_r²SCAN": {"C_Q_MHz": -297, "η": 0.89}, "C_Q_MHz": {"r²SCAN": -454, "LAK": -443, "HSE06": -477}, "η": {"r²SCAN": 0.98, "LAK": 0.98, "HSE06": 0.97}}], "other_atoms_within_4_Å": {"columns": "the atom (and its neighbours), its distance from the defect in Å, C_Q in MHz in the perfect film in r²SCAN, the same here in r²SCAN, LAK and HSE06, and η here in r²SCAN", "rows": ["O 103 (In2GaZn, was InGaZn) 2.84 5.81 -2.81 -2.68 -2.89 0.71", "O 106 (Ga2) 2.94 -5.42 -6.19 -5.74 -6.45 0.34", "O 148 (In2Ga2) 3.05 -3.12 -2.57 -2.35 -2.73 0.33", "O 76 (InGa2) 3.10 6.42 6.57 6.16 6.78 0.63", "Ga 27 (4 O) 3.13 15.6 17.1 17.2 17.8 0.33", "O 88 (Ga2Zn) 3.38 3.62 4.56 4.24 4.72 0.30", "Ga 33 (4 O) 3.48 14.3 15.0 15.1 15.6 0.36", "Zn 54 (3 O) 3.66 46.3 48.1 48.8 48.8 0.42", "Ga 36 (4 O) 3.71 37.2 28.8 28.9 29.9 0.96", "O 112 (Ga2Zn) 3.75 5.18 5.08 4.70 5.25 0.97", "O 125 (In2Ga) 3.87 4.33 3.95 3.58 4.18 0.69", "O 163 (In3Zn) 3.89 1.14 -0.91 -0.78 -1.05 0.90", "Zn 66 (4 O) 3.93 -24.9 27.7 28.1 28.4 0.87", "Ga 28 (4 O) 3.96 13.9 -14.4 -14.4 -15.1 0.90"]}, "run_times": ["r²SCAN ground state, with core levels and field gradients, in VASP, 2 runs (168 to 169 atoms): 713 to 925 s each on 16 vCPUs (AMD EPYC, Intel Xeon).", "LAK ground state, with core levels and field gradients, in VASP (169 atoms): 799 s on 16 vCPUs (Intel Xeon).", "HSE06 ground state, with core levels and field gradients, in VASP (169 atoms): 2,017 s on 16 vCPUs (Intel Xeon)."]}